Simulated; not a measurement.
{"formula": "Ba3WO6", "space_group": "Fm-3m", "property": "pair of antisites", "of": {"defect": "Ba and W on each other's sites", "charge": 0}, "method": {"name": "r²SCAN supercell, relaxed in a fixed cell", "program": "dft", "known_error": "It wasn't checked against measurement; in seven tests a larger cell changed it by up to 0.34 eV, and may change it by more where the two atoms aren't neighbours or leave their sites."}, "notes": ["Only the neutral defect was calculated, though in a crystal with a gap a charged one may cost less.", "An element's sites are numbered in the order in which the structure lists them.", "The values leave out spin–orbit coupling.", "The remaining notes are on the crystal's structure and ground state.", "A real form can lie above another if it is made at high pressure or temperature. DFT can also misrank two forms, as r²SCAN puts rutile above anatase, and hcp Co above bcc.", "In a wide-gap oxide of Ti, V, Nb, Ta, Mo or W, the gap in r²SCAN is typically 0 to 15% below the measured edge of absorption, by our tests."], "structure": {"cell": {"a": 8.852}, "sites": [["Ba", "4a", 0, 0, 0], ["Ba", "8c", 0.25, 0.25, 0.25], ["W", "4b", 0.5, 0.5, 0.5], ["O", "24e", 0.2831, 0, 0]], "relaxed_in": "r²SCAN", "starting_structure": "a calculated one from the Materials Project"}, "values": {"energy_to_exchange_two_nearby_atoms_eV": null}, "ground_state": {"method": "r²SCAN", "program": "dft", "energy_above_hull_meV_per_atom": 106, "magnetic_order": "none"}, "notes_on_the_results": {"notes": ["Its energy isn't settled. Of the 6 atoms over 5.1 Å away, it moves 5 by more than the 0.5 Å that is allowed. The largest such move is O's 0.73 Å, so the supercell may be too small for it, or the crystal unstable. The crystal itself has a lower form, into which the defect lets it relax. With both atoms back on their own sites, the supercell of 60 atoms relaxes to 93 meV per atom under the crystal, or 5.56 eV in all. There O has moved furthest, by 2.04 Å, and to within 0.1 Å the space group is P-1. In a supercell of 60 atoms that repeats every 10.8 Å, the calculation gave 4.18 eV for the exchange of Ba1–W (4.43 Å). The swap is set against the supercell relaxed without it, which lies 5.56 eV under the undistorted crystal. A lone swap's energy in this crystal may be very different, so nothing here counts as a value. A learned potential (PET-OMat) finds the crystal itself ready to distort, as DFT does, so DFT started from the undistorted crystal. Other minima weren't looked for, and one may be lower.", "The remaining notes are on the crystal's structure and ground state.", "The crystal lies 106 meV per atom above another structure of this formula, one built by analogy with a form of Sr₃WO₆, in space group P1."]}, "run_times": {"this_property": ["The learned potential PET-OMat, relaxations of a supercell with an antisite pair (60 atoms, 2 defect positions): 81 s on 16 vCPUs (Intel Xeon).", "r²SCAN relaxation in a fixed cell, 3 runs (60 atoms, 6 k-points): from 1.8 min (23 steps) to 2.6 min (16 steps) on 16 vCPUs, summing to 6.7 min.", "r²SCAN single point, 6 runs (60 atoms): from 30 s (6 k-points, spin-polarised) to 71 s (3×3×3 k-mesh) on 16 vCPUs (AMD EPYC), summing to 4.8 min.", "r²SCAN single point, 2 runs (10 atoms): 6 s (36 k-points) and 12 s (162 k-points) on 4 vCPUs (AMD EPYC).", "Together these used 3.5 vCPU-hours.", "Its runs, timed or not, include those on the perfect crystal."]}}